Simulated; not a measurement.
{"formula": "RbKNa2Li12Si4O16", "space_group": "I4/m", "property": "Bader charges", "method": {"name": "r²SCAN, with Bader's analysis of the density", "program": "our DFT code", "known_error": "In our tests on over 100 crystals, our DFT code's and VASP's mean charges of an element differed by 0.01 e in the median, and by about 0.3 e at most, in perchlorates, where our DFT code's match a calculation with all the electrons."}, "notes": ["A Bader charge is not an oxidation state: in a salt it's usually smaller, and in an alloy it also counts how the atoms share the space.", "Our own script averages the atoms' charges, and gives any maximum of the density on a bond between two like atoms of a non-metal or metalloid to those atoms.", "The remaining notes are on the crystal's structure and ground state.", "The gap in r²SCAN is typically 20 to 30% too narrow, by our tests."], "values": {"mean_charges_e": {"Rb": 0.85, "K": 0.82, "Na": 0.87, "Li": 0.89, "Si": 3.29, "O": -1.7}, "mean_basin_volumes_Å3": {"Rb": 23.2, "K": 16.1, "Na": 8.0, "Li": 3.0, "Si": 2.8, "O": 17.2}}, "structure": {"cell": {"a": 10.96, "c": 6.287}, "sites": [["Rb", "2a", 0, 0, 0], ["K", "2b", 0, 0, 0.5], ["Na", "4d", 0, 0.5, 0.25], ["Li", "8h", 0.0744, 0.2879, 0], ["Li", "16i", 0.11, 0.7614, 0.2564], ["Si", "8h", 0.2165, 0.577, 0], ["O", "8h", 0.1015, 0.6715, 0], ["O", "8h", 0.1626, 0.4368, 0], ["O", "16i", 0.0905, 0.202, 0.2822]], "relaxed_in": "r²SCAN", "starting_structure": "a calculated one from the Open Quantum Materials Database"}, "ground_state": {"method": "r²SCAN", "program": "our DFT code", "energy_above_hull_meV_per_atom": 0, "magnetic_order": "none"}, "run_times": {"this_property": ["Our DFT code, r²SCAN single point with Bader charges (36 atoms, 96 k-points): 8 s on 16 vCPUs (AMD EPYC)."]}}